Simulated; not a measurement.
{"formula": "Cs2TiCl2F4", "space_group": "C2/m", "property": "spin–orbit splittings at the band edges", "method": {"name": "r²SCAN with spin–orbit coupling", "program": "dft", "known_error": "In our tests on 11 semiconductors with no atom heavier than tellurium, r²SCAN's split-off energies were typically 5% under the measured ones (in Carrier and Wei, arXiv:cond-mat/0403409), while its gaps are usually too narrow, and its spin splittings have had only one test against measurement (Sakano et al., arXiv:1205.3005)."}, "notes": ["The bands, and so the gap, were made self-consistent with spin–orbit coupling, with no atom moved.", "The crystal has an inversion, which with time reversal keeps every level twofold, so no band's spins are split.", "Coordinates of k are in the reciprocal axes of the conventional cell.", "The remaining notes are on the crystal's structure and ground state.", "The gap of a halide in r²SCAN+rVV10 is typically 25 to 35% too narrow, by our tests."], "values": {"r²SCAN_gap_without_the_coupling_eV": 3.66, "r²SCAN_gap_with_the_coupling_eV": 3.65, "valence_top_at": "zone-boundary point k = (0, 0, 0.5)", "conduction_bottom_at": "zone-boundary point k = (0.5, 0.5, 0)", "valence_spin_splitting_meV": 0, "valence_spin_splitting_coefficient_α_eV_Å": 0, "conduction_spin_splitting_meV": 0, "conduction_spin_splitting_coefficient_α_eV_Å": 0}, "structure": {"cell": {"a": 10.789, "b": 6.77, "c": 5.603, "beta": 87.58}, "sites": [["Cs", "4i", 0.3501, 0, 0.7565], ["Ti", "2a", 0, 0, 0], ["Cl", "4i", 0.1594, 0, 0.2813], ["F", "8j", 0.0846, 0.1977, 0.83]], "relaxed_in": "r²SCAN+rVV10", "starting_structure": "a calculated one from the Alexandria database"}, "ground_state": {"method": "r²SCAN+rVV10", "program": "dft", "energy_above_hull_meV_per_atom": 42, "magnetic_order": "none"}, "notes_on_the_results": {"notes": ["Without the coupling, neither edge is a threefold level that lies clear of the other bands, so no split-off energy is given."]}, "run_times": {"this_property": ["r²SCAN single point, 2 runs (9 atoms): 8 s (50 k-points) and 16 s (192 k-points) on 4 vCPUs (Intel Xeon).", "r²SCAN single point with band energies, 2 runs (9 atoms, 50 k-points): 20 s (bands at 52 k-points) and 23 s (bands at 95 k-points) on 4 vCPUs (Intel Xeon).", "r²SCAN+SOC single point with band energies (9 atoms, 50 k-points, with a search for the band edges over many further k-points): 11 s on 16 vCPUs (Intel Xeon).", "Together these used 7.4 vCPU-minutes."]}}